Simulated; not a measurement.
{"formula": "Fe8N", "space_group": "I4/mmm", "property": "vacancy", "of": {"defect": "Fe vacancy", "site": ["Fe", "8h", 0.2409, 0.2409, 0], "charge": 0}, "method": {"name": "r²SCAN supercell, relaxed in a fixed cell", "program": "dft", "known_error": "In 25 pure metals the vacancy's energy was 0.3 eV from the measured one on average and up to 1.1 eV off; no alloy or metallic compound was checked, and of magnetic compounds only two oxides, whose O vacancies were 0.3 and 0.9 eV too high."}, "notes": ["It is in a ferromagnetic supercell of 72 atoms that repeats every 10.2 Å.", "In the compound the chemical potential of Fe is at most its element's, and wherever it is lower, the vacancy costs less by as much.", "An element's sites are numbered in the order in which the structure lists them.", "The remaining notes are on the crystal's structure and ground state.", "r²SCAN can give a metal moments that are too large, or that the real one lacks, and can choose the wrong order."], "structure": {"cell": {"a": 5.72, "c": 6.173}, "sites": [["Fe", "4d", 0, 0.5, 0.25], ["Fe", "4e", 0, 0, 0.2985], ["Fe", "8h", 0.2409, 0.2409, 0], ["N", "2a", 0, 0, 0]], "relaxed_in": "r²SCAN", "starting_structure": "a calculated one from the Materials Project"}, "values": {"formation_energy_with_its_atom_put_in_its_element_eV": 2.0, "the_same_with_no_atom_moved_eV": 2.19, "element_as": "ferromagnetic bcc Fe (space group Im-3m)", "change_of_net_moment_muB": -2.1}, "ground_state": {"method": "r²SCAN", "program": "dft", "energy_above_hull_meV_per_atom": 0, "magnetic_order": "ferromagnetic"}, "notes_on_the_results": {"notes": ["Of the sites that DFT relaxed, the cheapest is Fe3.", "Relaxing moves the nearest atom, N, by 0.02 Å inwards.", "A learned potential (PET-OMat) gave DFT its first guesses, and found no other low minimum by pushing the atoms around this vacancy. Also relaxed: Fe1, 0.14 eV higher (its largest move is Fe's 0.05 Å); Fe2, 0.29 eV higher (its largest move is Fe's 0.10 Å). Part of that comparison is only on the relaxation's coarser k-points."]}, "run_times": {"this_property": ["The learned potential PET-OMat, relaxations of a supercell with a vacancy (71 atoms, 3 defect positions): 58 s on 16 vCPUs (AMD EPYC).", "r²SCAN relaxation in a fixed cell, 4 runs (3×3×3 k-mesh, spin-polarised): from 1.9 min to 2.5 min (both of those: 71 atoms, 5 steps) on 16 vCPUs (AMD EPYC), summing to 8.7 min.", "r²SCAN single point, 6 runs (spin-polarised): from 12 s (9 atoms, 1,536 k-points) to 6.6 min (71 atoms, 192 k-points) on 16 vCPUs (AMD EPYC), summing to 15 min.", "r²SCAN single point (9 atoms, 6×6×6 k-mesh, spin-polarised): 14 s on 4 vCPUs (AMD EPYC).", "Together these used 6.6 vCPU-hours.", "Its runs, timed or not, include those on the perfect crystal, but not any shared ones behind its element's energy."]}}